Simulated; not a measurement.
{"series": "Selective deposition: InCp [(cyclopentadienyl)indium] on each surface", "what_changes": "the surface", "about": "These values are gathered from the members' own records, and the series may have further members that aren't given here. A pair of members is compared in the methods that have both. The methods disagree on it if two put it in opposite orders, each by more than any stated margin, and it's otherwise too close to tell if one is within that margin. Signs are counted likewise. A percentage is null where the mean size is within the margin. Agreement between methods doesn't show that they're right.", "quantities": [{"quantity": "the whole molecule's adsorption energy, in eV", "methods_and_checks": ["Plane-wave PAW DFT on slabs in the DFT code. Learned potentials proposed the structures, r²SCAN+rVV10 converged them, and any other method is a single point on those. Energies have no zero-point terms. The fastest of the searched reactions is taken for each member, by transition-state theory at 250 °C and 10 Pa, so its sort can change along the series. No rate can exceed the gas's collisions with a site. A star marks what is bound to the surface, and an amorphous face is one small patch, whose sites may not be typical. A product can fall back until its by-product leaves, or until a further step uses it up, which is assumed to take a second. An H atom that splits off an arriving molecule on a metal is assumed not to return. This method's transition states missed our check against measurements: r²SCAN+rVV10 put 18 of 19, mostly of small molecules on silicon and metals, lower against the gas than experiments do, and was off by 0.38 eV on average (76% of their mean size, or 3.7 decades in a rate at 250 °C), and rev-vdW-DF2 by 0.30 eV (59%). A second check judged r²SCAN+rVV10's mean errors by pass marks that we fixed beforehand. Its measurements are mostly of small molecules, and its desorptions mostly of weakly bound ones, near 200 K. The 55 free-energy barriers to desorption from metals were 22% off, mostly too high, which passes, but is no better than guessing one value for all (rev-vdW-DF2 was 30% off, mostly too low, and misses). Without Au and Ag r²SCAN+rVV10's error is 32%, which would miss. The 31 on bare oxides and graphite were 18% off, which passes (rev-vdW-DF2 was 29% off, and misses). The 20 prefactors of desorption were 1.5 decades off, mostly too high, which only just passes, but is no better than guessing one value for all. The 16 free-energy barriers to a first reaction on metals were 26% off, mostly too low, which misses (rev-vdW-DF2 was 26% off, mostly too low, and misses). The 14 free-energy barriers to a layer's decomposition on metals were 51% off, mostly too high, which misses, and is no better than guessing one value for all (rev-vdW-DF2 was 50% off, and misses). The worst was four times too high, in a perfect layer that left its fragments no free site, and 3 more layers gave no value. The 10 chances that a precursor reacts at a collision were 4.2 decades off, too high in 8, which misses, and is no better than guessing one value for all (rev-vdW-DF2 was 4.0 decades off, too high in 8, and misses). About half of those references are our estimates from the dose that saturates a face, whereas the calculation is for its best site. The 12 chances that H₂ or CH₄ reacts at a collision with a metal were 1.6 decades off, too high in 12, which passes (rev-vdW-DF2 was 1.0 decades off, too high in 10, and passes). The 43 full layers' densities were 27% off, which misses. On metals the outcome was right for 42 of 43 molecules that react on heating, and 18 of 27 that leave whole, which misses. Another 5 of its slowest cases hadn't ended. No rate was checked for a precursor of Mo, Ru or Hf, on a native oxide, or for any precursor on a layer. These are calculated steps on ideal slabs, and no forecast of whether or where a film grows, even where the methods agree. A rule that we built on such steps called 22 of 50 published cases of selective deposition rightly (44%), where always saying “no selectivity” gets 25."], "members": [{"member": "amorphous HfO₂ with 6.7 OH per nm²", "r²SCAN+rVV10": -0.86, "rev-vdW-DF2": -0.71, "optB88-vdW": -0.94, "HSE06-D3(BJ)": -1.03, "ωB97M-V": -0.96}, {"member": "amorphous SiO₂ with 4.1 OH per nm²", "r²SCAN+rVV10": -0.85, "rev-vdW-DF2": -0.8, "optB88-vdW": -1.02, "HSE06-D3(BJ)": -0.94, "ωB97M-V": -0.89}, {"member": "bare Mo(110)", "note": "The bound molecule has a bond far longer than in the gas (In–C, by 48%), so it's only loosely called whole. Its binding, and the barriers that count from it, are those of a molecule that has already opened or partly come apart.", "r²SCAN+rVV10": -2.71, "rev-vdW-DF2": -2.35, "optB88-vdW": -2.24}, {"member": "bare TiN(100)", "r²SCAN+rVV10": -0.78, "rev-vdW-DF2": -0.66, "optB88-vdW": -0.79}]}, {"quantity": "the energy of the fastest reaction's top, from the reactants, in eV", "methods_and_checks": ["Plane-wave PAW DFT on slabs in the DFT code. Learned potentials proposed the structures, r²SCAN+rVV10 converged them, and any other method is a single point on those. Energies have no zero-point terms. The fastest of the searched reactions is taken for each member, by transition-state theory at 250 °C and 10 Pa, so its sort can change along the series. No rate can exceed the gas's collisions with a site. A star marks what is bound to the surface, and an amorphous face is one small patch, whose sites may not be typical. A product can fall back until its by-product leaves, or until a further step uses it up, which is assumed to take a second. An H atom that splits off an arriving molecule on a metal is assumed not to return. This method's transition states missed our check against measurements: r²SCAN+rVV10 put 18 of 19, mostly of small molecules on silicon and metals, lower against the gas than experiments do, and was off by 0.38 eV on average (76% of their mean size, or 3.7 decades in a rate at 250 °C), and rev-vdW-DF2 by 0.30 eV (59%). A second check judged r²SCAN+rVV10's mean errors by pass marks that we fixed beforehand. Its measurements are mostly of small molecules, and its desorptions mostly of weakly bound ones, near 200 K. The 55 free-energy barriers to desorption from metals were 22% off, mostly too high, which passes, but is no better than guessing one value for all (rev-vdW-DF2 was 30% off, mostly too low, and misses). Without Au and Ag r²SCAN+rVV10's error is 32%, which would miss. The 31 on bare oxides and graphite were 18% off, which passes (rev-vdW-DF2 was 29% off, and misses). The 20 prefactors of desorption were 1.5 decades off, mostly too high, which only just passes, but is no better than guessing one value for all. The 16 free-energy barriers to a first reaction on metals were 26% off, mostly too low, which misses (rev-vdW-DF2 was 26% off, mostly too low, and misses). The 14 free-energy barriers to a layer's decomposition on metals were 51% off, mostly too high, which misses, and is no better than guessing one value for all (rev-vdW-DF2 was 50% off, and misses). The worst was four times too high, in a perfect layer that left its fragments no free site, and 3 more layers gave no value. The 10 chances that a precursor reacts at a collision were 4.2 decades off, too high in 8, which misses, and is no better than guessing one value for all (rev-vdW-DF2 was 4.0 decades off, too high in 8, and misses). About half of those references are our estimates from the dose that saturates a face, whereas the calculation is for its best site. The 12 chances that H₂ or CH₄ reacts at a collision with a metal were 1.6 decades off, too high in 12, which passes (rev-vdW-DF2 was 1.0 decades off, too high in 10, and passes). The 43 full layers' densities were 27% off, which misses. On metals the outcome was right for 42 of 43 molecules that react on heating, and 18 of 27 that leave whole, which misses. Another 5 of its slowest cases hadn't ended. No rate was checked for a precursor of Mo, Ru or Hf, on a native oxide, or for any precursor on a layer. These are calculated steps on ideal slabs, and no forecast of whether or where a film grows, even where the methods agree. A rule that we built on such steps called 22 of 50 published cases of selective deposition rightly (44%), where always saying “no selectivity” gets 25."], "members": [{"member": "amorphous HfO₂ with 6.7 OH per nm²", "note": "O–H* + InCp → O–In* + CpH.", "r²SCAN+rVV10": -0.1, "rev-vdW-DF2": 0.0, "optB88-vdW": -0.14, "HSE06-D3(BJ)": -0.08, "ωB97M-V": 0.16}, {"member": "amorphous SiO₂ with 4.1 OH per nm²", "note": "O–H* + InCp → O–In* + CpH.", "r²SCAN+rVV10": 0.0, "rev-vdW-DF2": 0.03, "optB88-vdW": -0.19, "HSE06-D3(BJ)": -0.05, "ωB97M-V": 0.15}, {"member": "bare Mo(110)", "note": "InCp → In* + C₅H₅*. One of its bonds parts where no saddle was located, so its saddle is that of another stage. The bound molecule has a bond far longer than in the gas (In–C, by 48%), so it's only loosely called whole. Its binding, and the barriers that count from it, are those of a molecule that has already opened or partly come apart.", "r²SCAN+rVV10": -2.59, "rev-vdW-DF2": -2.3, "optB88-vdW": -2.23}, {"member": "bare TiN(100)", "note": "InCp → In* + C₅H₅*. Its top is the highest structure on the lowest way through all that DFT's search calculated, and may be no true saddle.", "r²SCAN+rVV10": -0.49, "rev-vdW-DF2": -0.25, "optB88-vdW": -0.4}]}, {"quantity": "the fastest reaction's barrier from the bound molecule, in eV"}, {"quantity": "the fastest reaction's effective free-energy barrier G at 250 °C and 10 Pa, in eV, such that its rate for a site is (kT/h) exp(−G/kT)", "methods_and_checks": ["Plane-wave PAW DFT on slabs in the DFT code. Learned potentials proposed the structures, r²SCAN+rVV10 converged them, and any other method is a single point on those. Energies have no zero-point terms. The fastest of the searched reactions is taken for each member, by transition-state theory at 250 °C and 10 Pa, so its sort can change along the series. No rate can exceed the gas's collisions with a site. A star marks what is bound to the surface, and an amorphous face is one small patch, whose sites may not be typical. A product can fall back until its by-product leaves, or until a further step uses it up, which is assumed to take a second. An H atom that splits off an arriving molecule on a metal is assumed not to return. This method's transition states missed our check against measurements: r²SCAN+rVV10 put 18 of 19, mostly of small molecules on silicon and metals, lower against the gas than experiments do, and was off by 0.38 eV on average (76% of their mean size, or 3.7 decades in a rate at 250 °C), and rev-vdW-DF2 by 0.30 eV (59%). A second check judged r²SCAN+rVV10's mean errors by pass marks that we fixed beforehand. Its measurements are mostly of small molecules, and its desorptions mostly of weakly bound ones, near 200 K. The 55 free-energy barriers to desorption from metals were 22% off, mostly too high, which passes, but is no better than guessing one value for all (rev-vdW-DF2 was 30% off, mostly too low, and misses). Without Au and Ag r²SCAN+rVV10's error is 32%, which would miss. The 31 on bare oxides and graphite were 18% off, which passes (rev-vdW-DF2 was 29% off, and misses). The 20 prefactors of desorption were 1.5 decades off, mostly too high, which only just passes, but is no better than guessing one value for all. The 16 free-energy barriers to a first reaction on metals were 26% off, mostly too low, which misses (rev-vdW-DF2 was 26% off, mostly too low, and misses). The 14 free-energy barriers to a layer's decomposition on metals were 51% off, mostly too high, which misses, and is no better than guessing one value for all (rev-vdW-DF2 was 50% off, and misses). The worst was four times too high, in a perfect layer that left its fragments no free site, and 3 more layers gave no value. The 10 chances that a precursor reacts at a collision were 4.2 decades off, too high in 8, which misses, and is no better than guessing one value for all (rev-vdW-DF2 was 4.0 decades off, too high in 8, and misses). About half of those references are our estimates from the dose that saturates a face, whereas the calculation is for its best site. The 12 chances that H₂ or CH₄ reacts at a collision with a metal were 1.6 decades off, too high in 12, which passes (rev-vdW-DF2 was 1.0 decades off, too high in 10, and passes). The 43 full layers' densities were 27% off, which misses. On metals the outcome was right for 42 of 43 molecules that react on heating, and 18 of 27 that leave whole, which misses. Another 5 of its slowest cases hadn't ended. No rate was checked for a precursor of Mo, Ru or Hf, on a native oxide, or for any precursor on a layer. These are calculated steps on ideal slabs, and no forecast of whether or where a film grows, even where the methods agree. A rule that we built on such steps called 22 of 50 published cases of selective deposition rightly (44%), where always saying “no selectivity” gets 25."], "members": [{"member": "amorphous HfO₂ with 6.7 OH per nm²", "note": "O–H* + InCp → O–In* + CpH. In r²SCAN+rVV10 that rate is 10^1.5 s⁻¹.", "r²SCAN+rVV10": 1.19, "rev-vdW-DF2": 1.3, "optB88-vdW": 1.16, "HSE06-D3(BJ)": 1.22, "ωB97M-V": 1.46}, {"member": "amorphous SiO₂ with 4.1 OH per nm²", "note": "O–H* + InCp → O–In* + CpH. In r²SCAN+rVV10 that rate is 10^1.5 s⁻¹.", "r²SCAN+rVV10": 1.2, "rev-vdW-DF2": 1.23, "optB88-vdW": 1.02, "HSE06-D3(BJ)": 1.16, "ωB97M-V": 1.36}, {"member": "bare Mo(110)", "note": "InCp → In* + C₅H₅*. One of its bonds parts where no saddle was located, so its saddle is that of another stage. In r²SCAN+rVV10 that rate is 10^4.2 s⁻¹. Even unreacted, the molecule stays bound for over a second. The bound molecule has a bond far longer than in the gas (In–C, by 48%), so it's only loosely called whole. Its binding, and the barriers that count from it, are those of a molecule that has already opened or partly come apart.", "r²SCAN+rVV10": 0.91, "rev-vdW-DF2": 0.91, "optB88-vdW": 0.91}, {"member": "bare TiN(100)", "note": "InCp → In* + C₅H₅*. Its top is the highest structure on the lowest way through all that DFT's search calculated, and may be no true saddle. No value is given, since a reaction is crossed far faster than any lasts, so that the rate would rest on what happens next."}]}]}